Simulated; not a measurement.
{"formula": "SrZnSn3", "space_group": "I4mm", "property": "optical response and colour of a metal", "method": {"name": "r²SCAN", "program": "dft", "known_error": "In our tests on 21 metals, its reflectance near 633 nm missed the measured one by 4 percentage points in the median, but by 19 to 28 in copper, TiN and AuAl₂, and in an earlier test by 38 in VN."}, "notes": ["The spectrum is that of independent particles, without local fields or spin–orbit coupling. The free electrons' damping isn't calculated, but taken as 0.1 eV. The transitions between bands are smeared by 0.1 eV, and their lifetimes, which would smooth peaks and dips, are left out.", "A reflectance is a flat surface's at normal incidence, and the colour is that of its mirror reflection in daylight. They and ε are means over polarisations. The film is free-standing and has that mean ε, and the sunlight is AM1.5G. The sphere is far smaller than the wavelength, and a value for a range is a mean over photon energy.", "The lowest plasmon is taken as the first energy at which ε₁ rises through zero with an ε₂ under 2, or under 5 if that zero is sharp. The strongest peak of energy loss can lie far higher. Over 8 eV ε₁ often grazes zero, so the plasmon can be many eV wide, and another zero could have counted. Its energy hasn't been tested against measurement.", "The remaining notes are on the crystal's structure and ground state.", "r²SCAN puts grey tin, the reference for Sn, about 0.1 eV per atom too far below white tin, the metal (against the real difference in Mehl et al., arXiv:2010.07168). So a metal's formation energy can be about 0.1 eV too high for each Sn atom, as our fit to measured intermetallics also finds, with a wide scatter. That changes its energy above the hull only where elemental Sn is a competing phase."], "values": {"unscreened_plasma_energy_of_free_electrons_eV": 6.14, "least_unscreened_plasma_energy_over_polarisations_eV": 2.39, "polarisation_of_plasmon_and_onset": "across c", "lowest_plasmon_eV": 12.08, "interband_onset_eV": null, "reflectance_percent": {"450 nm": 61, "550 nm": 60, "633 nm": 58, "650 nm": 57}, "permittivity_at_633_nm": {"ε1": 3.9, "ε2": 25}, "interband_ε2": {"0.5 eV": 44, "0.75 eV": 20, "1 eV": 11, "1.25 eV": 8.8, "1.5 eV": 11, "2 eV": 25, "3 eV": 19, "5 eV": 4.3}, "colour_CIELAB": {"L*": 82, "a*": 0, "b*": -2, "C*": 2}, "sunlight_absorbed_by_an_opaque_piece_percent": 36, "daylight_through_a_10_nm_film_percent": 18, "width_of_hyperbolic_range_eV": 0.62, "absorption_of_a_small_sphere_in_water_um2_per_um3": {"400 to 700 nm": 10, "700 to 1350 nm": 4.4}, "mean_interband_ε2_from_800_to_2500_nm": 16}, "structure": {"cell": {"a": 5.137, "c": 10.516}, "sites": [["Sr", "2a", 0, 0, 0], ["Zn", "2a", 0, 0, 0.351], ["Sn", "2a", 0, 0, 0.6026], ["Sn", "4b", 0, 0.5, 0.2501]], "relaxed_in": "r²SCAN", "starting_structure": "a calculated one from the Alexandria database"}, "ground_state": {"method": "r²SCAN", "program": "dft", "energy_above_hull_meV_per_atom": 89, "magnetic_order": "none"}, "notes_on_the_results": {"notes": ["The free electrons' plasma energy is 6.14 eV (7.3 across c and 2.4 along c). The plasmon is given for light polarised across c, where the crystal conducts best. With the transitions between bands, the lowest plasmon lies at 12.08 eV, where that polarisation's ε₁ rises through zero and ε₂, with the free electrons' part, is 0.30.", "Up to 8 eV, the mean ε₂ of the transitions between bands has a local peak of 25 at 2.0 eV. For light polarised across c, the ε₂ of the transitions between bands is already over 1 at 0.3 eV, the lowest energy that is looked at, so no onset is given. A clear window, in which it stays under 1 just above the plasmon, is looked for only where the plasmon lies under 5 eV.", "At 633 nm, by axis, ε is −4.2 + 26i across c and 20 + 23i along c. Depending on the polarisation, it reflects 61% across c and 52% along c, a contrast of 9 points.", "Between 0.5 and 5 eV, a small sphere of it in water absorbs with its most prominent peak at 1.57 eV, where its cross-section for each volume is 8.1 μm² per μm³ and ε is −5.5 + 15i for the polarisation that absorbs most. By 5 eV that cross-section has risen further, to 101. The sphere's plasmon needs ε₁ near −3.5 and a small ε₂.", "From 0.80 eV to 1.42 eV the crystal is hyperbolic: ε₁ is negative for one polarisation and positive for another, and in both larger in size than ε₂. The loss matters least at 1.15 eV, where ε is −33 + 14i across c and 17 + 7.0i along c. Its lower end is set by the positive ε₁, and just beyond it ε is 7.3 + 7.8i along c. Its upper end is set by the negative ε₁, and just beyond it ε is −13 + 13i across c."]}, "run_times": {"this_property": ["r²SCAN single point with independent-particle optics (5 atoms, 432 k-points, 78 bands, k·p interpolation between the k-points): 2.5 min on 4 vCPUs (Intel Xeon)."]}}